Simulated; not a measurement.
{"material": "amorphous SiO₂/largely crystalline HfO₂ with an oxide layer of 50% Mo and 50% Y", "family": "dipole layers between amorphous silica and largely crystalline hafnia", "design": {"dopant": "Y", "codopant": "Mo", "share": 50}, "added_cations_1e14_per_cm2": {"Mo": 3.63, "Y": 3.63}, "method": "Learned potentials made this structure. NEP89 quenched the two films, and PET-MAD relaxed them, and then, with every mass set to 25 u, melted the middle of the stack at 5000 K, held it at 3200 K for 4.5 ps, cooled it to 1400 K in 9 ps and then to 100 K, and relaxed it. r²SCAN at 500 eV (PAW, Γ point, dipole correction) then relaxed it for up to 12 steps, towards 0.12 eV/Å. Atoms tagged 0 stayed where the potentials put them, and those tagged 2 moved as one body. The undoped stacks' and crystalline oxides' values were calculated beforehand in the DFT code, with the same PAW files. A threshold shift is the vacuum step of a blank, which is the same stack with a layer of HfO₂, less this stack's.", "check_against_measurements": "This method missed its check: for six elements, differences between mean shifts were 0.32 V off, where 0.25 was allowed and predicting no change gives 0.44. That supports a large change's direction, and not its size. The other quantities are unchecked. No measured shift was compared for Mo. Measured with Y alone, in other stacks: −0.14 V for 0.1 nm of its oxide, and −0.22 V for 0.7 nm (Zheng et al., IEEE Transactions on Electron Devices, 2022).", "limits": "There is no silicon channel, gate metal or fixed charge, and the layer was put at the interface by hand. The potentials have no explicit long-range electrostatics. PET-MAD's energies favour large dipoles more than r²SCAN's do, so it probably exaggerates differences between layers. The slab's free faces can set its gap. The melt's height is fixed by an assumed volume for each oxide, which the added thickness mostly repeats.", "note": "This is one small glass. Its step scatters from glass to glass by 0.6 to 1.2 V, depending on the layer, so only the mean of many is a prediction. A state's shares are as the DFT code divides it among the atoms, and another division would give other shares.", "zero_of_the_shifts": "The blank only adds HfO₂ to HfO₂, which should shift nothing, yet its vacuum step lies 0.26 ± 0.05 V from that of the stack with no layer, for an unknown cause. So the zero of these shifts is unsure by about that much, and those from the blank were mostly more negative than the measured ones. This layer's mean shift is negative from the blank and positive from the stack with no layer, so the calculation doesn't show which way it moves a threshold.", "threshold_shift_of_all_cells_V": {"mean": -0.226, "standard_error": 0.074, "cells": 128, "mean_from_the_stack_with_no_layer": 0.039}, "r2SCAN": {"vacuum_step_hafnia_less_silica_eV": -0.983, "slab_gap_eV": 1.883, "highest_filled_state_shares": {"O": 0.95, "Si": 0.0, "Hf": 0.05, "Mo": 0.0, "Y": 0.0}, "lowest_empty_state_shares": {"O": 0.37, "Si": 0.03, "Hf": 0.0, "Mo": 0.6, "Y": 0.0}, "threshold_shift_V": -0.119, "largest_force_left_eV_per_angstrom": 0.117, "dopants": {"Mo": {"effective_coordination_number": 4.15, "oxygen_bond_angstrom": 1.792, "share_of_its_oxygens_on_Si": 0.29, "share_of_its_oxygens_on_Hf": 0.18}, "Y": {"effective_coordination_number": 4.98, "oxygen_bond_angstrom": 2.228, "share_of_its_oxygens_on_Si": 0.32, "share_of_its_oxygens_on_Hf": 0.32}}, "Si_O_Si_bridges": 43, "oxygens_on_one_Si": 10, "O_O_bonds": 0}, "structure_from_the_learned_potentials": {"cell_angstrom": [10.5, 10.5, 30.0], "elements": "O Si O Si O O Si Si O Si O Si O O O O Si O O O O Si Si O O O Si O O O O O Si O O O O Si O O O O Si O O Si Si Si O O O Si O O Si O O O O O O Si Si O O O O O Si Si Si Si O O O O O Hf O Hf O Hf O O O O Hf O O O Hf O O O Hf Hf O O O O O Hf O O O Hf O O O O O Hf Hf Hf Hf Hf Hf O O Hf O O O O Hf Hf O Hf O O Hf O Hf O O O O Hf Hf Hf O O O O O O O Mo O O Y Mo O O O O O Y O O O Mo O O Y O Mo O Y O", "tags": "11000111100000111010100001100110101010001001010000001100100111111111110012121112111122121221121111122122122212211212212221221212222211112212121111111111111111111111111111", "positions_angstrom": [[1.433, 8.739, 13.394], [7.359, 2.476, 11.263], [5.775, 4.204, 5.499], [0.482, 7.724, 6.142], [7.397, 4.171, 7.509], [2.748, 3.558, 9.866], [5.424, 9.547, 10.56], [0.872, 8.595, 14.939], [7.449, 3.889, 12.001], [7.151, 4.893, 6.062], [1.87, 5.605, 8.378], [2.647, 4.184, 8.388], [4.549, 8.046, 6.4], [10.038, 4.964, 7.374], [7.056, 2.582, 9.663], [6.107, 5.711, 10.873], [6.132, 6.883, 9.796], [0.224, 9.252, 5.598], [7.593, 7.611, 9.609], [6.677, 8.81, 7.513], [6.186, 1.615, 12.085], [1.114, 0.074, 6.051], [10.056, 5.0, 5.743], [2.691, 8.866, 8.303], [0.391, 0.531, 7.419], [10.383, 7.974, 11.33], [2.264, 2.229, 10.648], [0.072, 7.45, 7.718], [1.223, 1.496, 5.269], [10.194, 5.816, 9.875], [0.136, 10.486, 11.934], [8.544, 4.627, 5.238], [2.75, 9.917, 9.589], [0.797, 4.043, 5.262], [2.116, 0.928, 9.644], [3.434, 2.932, 5.554], [6.833, 10.064, 9.927], [5.918, 7.465, 7.031], [4.088, 4.281, 7.653], [10.306, 6.548, 5.26], [2.34, 8.253, 15.786], [8.363, 1.619, 7.604], [0.286, 5.98, 8.398], [0.794, 2.457, 11.308], [2.669, 10.062, 6.104], [7.108, 5.456, 12.121], [9.507, 0.617, 8.226], [7.537, 9.067, 8.859], [5.611, 6.534, 8.324], [2.092, 7.518, 6.09], [8.942, 9.605, 8.331], [4.738, 3.371, 6.456], [8.705, 1.758, 11.794], [9.835, 1.16, 9.663], [7.131, 2.637, 7.994], [1.788, 3.089, 7.516], [8.476, 6.305, 11.878], [5.706, 2.26, 7.227], [6.842, 6.506, 6.094], [6.821, 5.862, 13.644], [5.458, 9.599, 12.177], [10.141, 1.328, 11.216], [3.584, 2.722, 13.318], [5.101, 8.0, 10.326], [3.337, 2.031, 11.852], [4.292, 10.371, 9.822], [4.278, 1.405, 14.2], [2.164, 9.125, 10.866], [0.914, 9.067, 11.91], [10.049, 6.387, 11.386], [1.808, 2.898, 5.878], [3.081, 8.616, 6.738], [0.13, 4.369, 15.294], [2.009, 9.05, 24.758], [8.952, 2.794, 20.837], [5.509, 9.048, 24.754], [5.608, 0.255, 21.116], [1.952, 4.321, 19.343], [10.466, 0.411, 18.991], [3.76, 2.65, 24.32], [1.905, 4.706, 17.341], [9.067, 4.326, 19.503], [4.608, 9.37, 14.518], [8.828, 1.865, 16.543], [3.762, 4.12, 22.929], [7.261, 4.118, 22.938], [7.22, 6.863, 20.619], [2.018, 6.607, 24.702], [1.994, 5.52, 21.059], [0.259, 4.122, 22.941], [7.259, 2.646, 24.324], [0.219, 3.067, 18.988], [4.059, 0.467, 19.214], [9.009, 6.606, 24.709], [3.773, 1.774, 20.653], [0.238, 1.687, 20.574], [1.967, 0.287, 20.932], [1.981, 2.808, 20.82], [2.009, 8.038, 20.881], [2.013, 3.798, 24.75], [7.263, 1.393, 22.738], [5.552, 9.474, 19.391], [3.768, 6.648, 22.744], [0.252, 1.396, 22.743], [2.238, 10.468, 17.53], [5.512, 5.237, 23.226], [0.257, 9.368, 22.944], [7.262, 6.646, 22.747], [2.14, 2.396, 16.392], [3.758, 9.368, 22.937], [9.007, 3.797, 24.758], [0.287, 6.974, 20.651], [5.411, 4.38, 19.16], [3.761, 7.899, 24.33], [3.742, 6.945, 20.628], [0.259, 7.901, 24.337], [9.009, 5.238, 23.234], [5.518, 5.532, 21.057], [5.51, 1.354, 24.69], [7.259, 7.898, 24.334], [3.758, 1.393, 22.738], [8.998, 0.241, 21.1], [7.261, 9.365, 22.94], [5.511, 6.604, 24.703], [2.0, 9.522, 19.299], [0.258, 2.65, 24.328], [3.642, 3.007, 18.924], [5.51, 10.482, 23.221], [0.261, 6.649, 22.752], [9.007, 9.049, 24.762], [2.008, 10.485, 23.227], [5.507, 3.796, 24.75], [8.955, 9.45, 19.513], [7.292, 5.438, 19.147], [2.189, 3.079, 13.996], [7.593, 4.092, 15.589], [2.007, 1.358, 24.694], [9.008, 10.485, 23.228], [7.254, 1.597, 20.606], [2.012, 5.238, 23.228], [0.292, 9.97, 15.492], [9.005, 1.355, 24.701], [3.08, 5.285, 15.1], [8.98, 5.503, 21.132], [7.014, 0.197, 14.312], [6.062, 1.639, 16.368], [3.763, 5.562, 19.151], [5.647, 0.448, 13.398], [3.721, 8.385, 19.076], [0.253, 5.623, 12.582], [5.378, 5.031, 15.118], [4.138, 8.593, 15.995], [7.285, 8.283, 19.049], [8.99, 8.015, 20.928], [4.956, 9.681, 17.175], [7.562, 2.997, 18.633], [7.276, 0.28, 19.102], [0.449, 1.04, 16.858], [5.508, 8.05, 20.846], [0.239, 8.426, 19.098], [0.168, 5.582, 19.194], [7.338, 2.763, 16.767], [5.538, 4.05, 17.177], [4.729, 3.808, 13.466], [3.904, 1.442, 17.238], [5.0, 7.093, 16.08], [1.853, 4.142, 15.633], [5.605, 2.818, 20.535], [9.354, 5.745, 14.204], [10.314, 7.394, 15.04]]}, "structure_after_r2SCAN": {"cell_angstrom": [10.5, 10.5, 30.0], "elements": "O Si O Si O O Si Si O Si O Si O O O O Si O O O O Si Si O O O Si O O O O O Si O O O O Si O O O O Si O O Si Si Si O O O Si O O Si O O O O O O Si Si O O O O O Si Si Si Si O O O O O Hf O Hf O Hf O O O O Hf O O O Hf O O O Hf Hf O O O O O Hf O O O Hf O O O O O Hf Hf Hf Hf Hf Hf O O Hf O O O O Hf Hf O Hf O O Hf O Hf O O O O Hf Hf Hf O O O O O O O Mo O O Y Mo O O O O O Y O O O Mo O O Y O Mo O Y O", "tags": "11000111100000111010100001100110101010001001010000001100100111111111110012121112111122121221121111122122122212211212212221221212222211112212121111111111111111111111111111", "positions_angstrom": [[1.457, 8.774, 13.386], [7.376, 2.522, 11.256], [5.775, 4.204, 5.499], [0.482, 7.724, 6.142], [7.397, 4.171, 7.509], [2.744, 3.574, 9.868], [5.427, 9.59, 10.544], [0.889, 8.655, 14.929], [7.517, 3.949, 11.961], [7.151, 4.893, 6.062], [1.87, 5.605, 8.378], [2.647, 4.184, 8.388], [4.549, 8.046, 6.4], [10.038, 4.964, 7.374], [7.061, 2.603, 9.656], [6.09, 5.75, 10.894], [6.12, 6.904, 9.798], [0.224, 9.252, 5.598], [7.587, 7.615, 9.604], [6.677, 8.81, 7.513], [6.177, 1.715, 12.074], [1.114, 0.074, 6.051], [10.056, 5.0, 5.743], [2.691, 8.866, 8.303], [0.391, 0.531, 7.419], [10.448, 7.969, 11.307], [2.265, 2.242, 10.649], [0.072, 7.45, 7.718], [1.223, 1.496, 5.269], [10.19, 5.81, 9.873], [0.126, 10.481, 11.92], [8.544, 4.627, 5.238], [2.764, 9.94, 9.573], [0.797, 4.043, 5.262], [2.127, 0.95, 9.638], [3.434, 2.932, 5.554], [6.844, 10.081, 9.915], [5.918, 7.465, 7.031], [4.088, 4.281, 7.653], [10.306, 6.548, 5.26], [2.355, 8.347, 15.78], [8.363, 1.619, 7.604], [0.286, 5.98, 8.398], [0.795, 2.458, 11.309], [2.669, 10.062, 6.104], [7.128, 5.503, 12.111], [9.507, 0.617, 8.226], [7.537, 9.067, 8.859], [5.611, 6.534, 8.324], [2.092, 7.518, 6.09], [8.942, 9.605, 8.331], [4.738, 3.371, 6.456], [8.703, 1.766, 11.781], [9.848, 1.162, 9.657], [7.131, 2.637, 7.994], [1.788, 3.089, 7.516], [8.469, 6.389, 11.844], [5.706, 2.26, 7.227], [6.842, 6.506, 6.094], [6.861, 5.9, 13.641], [5.459, 9.697, 12.15], [10.141, 1.332, 11.211], [3.598, 2.841, 13.282], [5.104, 8.041, 10.31], [3.341, 2.065, 11.855], [4.308, 10.402, 9.772], [4.352, 1.589, 14.193], [2.203, 9.168, 10.874], [0.941, 9.084, 11.9], [10.049, 6.401, 11.378], [1.808, 2.898, 5.878], [3.081, 8.616, 6.738], [0.097, 4.404, 15.275], [1.963, 9.27, 24.758], [8.904, 2.999, 20.844], [5.464, 9.268, 24.754], [5.557, 0.463, 21.12], [1.903, 4.504, 19.343], [10.442, 0.591, 18.977], [3.714, 2.871, 24.32], [1.842, 4.818, 17.318], [9.025, 4.518, 19.507], [4.578, 9.53, 14.483], [8.784, 1.921, 16.574], [3.716, 4.34, 22.93], [7.216, 4.339, 22.939], [7.175, 7.053, 20.616], [1.972, 6.827, 24.703], [1.953, 5.728, 21.053], [0.213, 4.343, 22.942], [7.213, 2.866, 24.325], [0.174, 3.257, 19.007], [3.995, 0.623, 19.226], [8.963, 6.826, 24.71], [3.721, 1.96, 20.652], [0.193, 1.88, 20.566], [1.924, 0.495, 20.931], [1.937, 3.012, 20.827], [1.964, 8.241, 20.885], [1.967, 4.019, 24.75], [7.218, 1.614, 22.739], [5.51, 9.652, 19.423], [3.722, 6.868, 22.744], [0.206, 1.617, 22.744], [2.211, 10.599, 17.512], [5.466, 5.458, 23.227], [0.211, 9.589, 22.945], [7.217, 6.867, 22.748], [2.124, 2.506, 16.367], [3.712, 9.588, 22.938], [8.962, 4.018, 24.758], [0.241, 7.169, 20.646], [5.358, 4.558, 19.142], [3.715, 8.12, 24.331], [3.698, 7.125, 20.628], [0.213, 8.122, 24.338], [8.964, 5.458, 23.234], [5.465, 5.73, 21.044], [5.465, 1.574, 24.69], [7.214, 8.119, 24.334], [3.713, 1.614, 22.739], [8.965, 0.446, 21.09], [7.216, 9.586, 22.94], [5.465, 6.824, 24.704], [1.964, 9.7, 19.315], [0.212, 2.87, 24.328], [3.585, 3.174, 18.92], [5.465, 10.702, 23.221], [0.216, 6.869, 22.753], [8.962, 9.27, 24.762], [1.962, 10.706, 23.227], [5.461, 4.016, 24.751], [8.915, 9.642, 19.515], [7.24, 5.616, 19.146], [2.205, 3.184, 13.97], [7.574, 4.166, 15.607], [1.962, 1.578, 24.695], [8.962, 10.706, 23.228], [7.213, 1.793, 20.616], [1.967, 5.459, 23.228], [0.301, 10.04, 15.45], [8.96, 1.576, 24.701], [3.086, 5.366, 15.108], [8.94, 5.712, 21.121], [7.011, 0.317, 14.31], [6.019, 1.724, 16.428], [3.716, 5.738, 19.14], [5.642, 0.542, 13.391], [3.686, 8.554, 19.096], [0.212, 5.618, 12.585], [5.376, 5.118, 15.098], [4.147, 8.709, 15.96], [7.235, 8.464, 19.057], [8.943, 8.223, 20.927], [4.914, 9.782, 17.166], [7.536, 3.167, 18.628], [7.221, 0.467, 19.119], [0.425, 1.131, 16.8], [5.467, 8.247, 20.872], [0.197, 8.605, 19.099], [0.129, 5.771, 19.19], [7.311, 2.845, 16.792], [5.487, 4.165, 17.164], [4.72, 3.96, 13.383], [3.875, 1.587, 17.262], [5.048, 7.228, 15.984], [1.833, 4.238, 15.62], [5.563, 3.009, 20.511], [9.335, 5.808, 14.223], [10.355, 7.438, 15.048]]}, "run_times": ["melt and quench of 2 cells with the learned potential PET-MAD, 64 runs (170 atoms): 2,051 to 5,493 s each on 4 vCPUs (AMD EPYC, Intel Xeon).", "r²SCAN relaxation, 128 runs (170 atoms): 131 to 1,350 s each on 16 vCPUs (AMD EPYC, Intel Xeon).", "HSE06 single point, 4 runs (170 atoms): 487 to 845 s each on 16 vCPUs (AMD EPYC, Intel Xeon)."]}